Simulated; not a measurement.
{"series": "CCCCC*, on the clean faces of conductors", "what_changes": "the face", "about": "These values are gathered from the members' own records, and the series may have further members that aren't given here. A pair of members is compared in the methods that have both. The methods disagree on it if two put it in opposite orders, each by more than any stated margin, and it's otherwise too close to tell if one is within that margin. Signs are counted likewise. A percentage is null where the mean size is within the margin. Agreement between methods doesn't show that they're right.", "quantities": [{"quantity": "the energy of 5 CH4(g) → CCCCC* + 10 H2(g), in eV", "methods_and_checks": ["Plane-wave PAW DFT. rev-vdW-DF2 made the structures and vibrations, from starts that learned potentials proposed, and r²SCAN+rVV10, optB88-vdW and RPBE are single points on those structures. optB88-vdW is close kin to rev-vdW-DF2, so their agreement shows little, and RPBE has no dispersion, so it binds large fragments too weakly. A star marks what is adsorbed. Each fragment is alone in its cell on a clean face, where a film that grows is crowded and rough. Energies are electronic, with no zero-point energy unless they say so. Against 9 binding energies of H, O and small molecules on Ru, Rh and Ir, derived from measurements, the mean absolute error was 0.33 eV (29% of the mean size) in rev-vdW-DF2, 0.49 (43%) in r²SCAN+rVV10, 0.33 (29%) in optB88-vdW and 0.29 (25%) in RPBE. In rev-vdW-DF2, all of them were too strong. RPBE's error is mostly that of NH₃ and two alkanes, which it binds too weakly or not at all. In rev-vdW-DF2, 7 differences between them of over 0.2 eV (0.61 on average) were 25% off, and 100% had the right sign. So rev-vdW-DF2 missed our pass mark (0.2 eV and 25%, with differences under 50% off and 85% right in sign). Trends between faces are barely tested. No measured case had a halogen, a precursor or a large ligand, or was on Mo or a compound. No measured case had B, Si, P, a bare cluster or a C–C scission, and the error in an energy of formation grows with each atom."], "members": [{"member": "Al₃Sc(111)", "rev-vdW-DF2": 8.39, "r²SCAN+rVV10": 9.32, "optB88-vdW": 8.21, "RPBE": 9.8}, {"member": "Al₃Ta(110)", "rev-vdW-DF2": 9.33, "r²SCAN+rVV10": 10.43, "optB88-vdW": 9.22, "RPBE": 10.82}, {"member": "Al₃Ti(110)", "rev-vdW-DF2": 8.28, "r²SCAN+rVV10": 9.4, "optB88-vdW": 8.13, "RPBE": 10.02}, {"member": "C54-TiSi₂(111)", "rev-vdW-DF2": 8.01, "r²SCAN+rVV10": 9.18, "optB88-vdW": 8.01, "RPBE": 9.69}, {"member": "CoAl(110)", "rev-vdW-DF2": 8.32, "r²SCAN+rVV10": 9.06, "optB88-vdW": 8.39, "RPBE": 9.91}, {"member": "CoSi(100)", "rev-vdW-DF2": 9.8, "r²SCAN+rVV10": 10.68, "optB88-vdW": 9.9, "RPBE": 11.39}, {"member": "CoSi₂(111)", "note": "It moves an atom of the slab by 1.28 Å, so it doesn't simply lie on the face as that was cut.", "rev-vdW-DF2": 9.69, "r²SCAN+rVV10": 10.73, "optB88-vdW": 9.63, "RPBE": 11.0}, {"member": "CsCl-type RuSi(110)", "rev-vdW-DF2": 10.22, "r²SCAN+rVV10": 11.24, "optB88-vdW": 10.22, "RPBE": 11.72}, {"member": "Ir(111)", "rev-vdW-DF2": 8.87, "r²SCAN+rVV10": 9.63, "optB88-vdW": 8.95, "RPBE": 10.39}, {"member": "Ir(211)", "rev-vdW-DF2": 7.6, "r²SCAN+rVV10": 8.3, "optB88-vdW": 7.61, "RPBE": 9.0}, {"member": "IrAl(110)", "rev-vdW-DF2": 9.72, "r²SCAN+rVV10": 10.54, "optB88-vdW": 9.77, "RPBE": 11.1}, {"member": "IrSi(011)", "rev-vdW-DF2": 10.24, "r²SCAN+rVV10": 10.96, "optB88-vdW": 10.22, "RPBE": 11.6}, {"member": "MnP-type RhSi(011)", "rev-vdW-DF2": 10.21, "r²SCAN+rVV10": 11.11, "optB88-vdW": 10.07, "RPBE": 11.53}, {"member": "Mo(110)", "rev-vdW-DF2": 5.71, "r²SCAN+rVV10": 6.28, "optB88-vdW": 5.91, "RPBE": 7.25}, {"member": "Mo(321)", "rev-vdW-DF2": 5.31, "r²SCAN+rVV10": 5.99, "optB88-vdW": 5.63, "RPBE": 7.06}, {"member": "Mo₃Si(110)", "rev-vdW-DF2": 8.33, "r²SCAN+rVV10": 9.34, "optB88-vdW": 8.48, "RPBE": 10.11}, {"member": "NbSi₂(10-12)", "rev-vdW-DF2": 7.75, "r²SCAN+rVV10": 8.78, "optB88-vdW": 7.73, "RPBE": 9.35}, {"member": "NiAl(110)", "rev-vdW-DF2": 9.68, "r²SCAN+rVV10": 10.42, "optB88-vdW": 9.7, "RPBE": 11.15}, {"member": "NiSi(111)", "note": "It moves distant atoms of the slab by up to 0.54 Å, so its energy may include a change of the face itself.", "rev-vdW-DF2": 9.45, "r²SCAN+rVV10": 10.19, "optB88-vdW": 9.34, "RPBE": 10.86}, {"member": "NiSi₂(111)", "rev-vdW-DF2": 10.78, "r²SCAN+rVV10": 11.77, "optB88-vdW": 10.57, "RPBE": 11.99}, {"member": "PtSi(011)", "rev-vdW-DF2": 10.26, "r²SCAN+rVV10": 11.01, "optB88-vdW": 10.11, "RPBE": 11.28}, {"member": "Rh(111)", "rev-vdW-DF2": 8.5, "r²SCAN+rVV10": 9.12, "optB88-vdW": 8.68, "RPBE": 10.15}, {"member": "Rh(211)", "rev-vdW-DF2": 7.49, "r²SCAN+rVV10": 8.03, "optB88-vdW": 7.79, "RPBE": 9.4}, {"member": "RhAl(110)", "rev-vdW-DF2": 9.87, "r²SCAN+rVV10": 10.81, "optB88-vdW": 9.83, "RPBE": 11.28}, {"member": "Ru(0001)", "rev-vdW-DF2": 7.42, "r²SCAN+rVV10": 8.11, "optB88-vdW": 7.62, "RPBE": 9.05}, {"member": "Ru(10-15)", "rev-vdW-DF2": 6.62, "r²SCAN+rVV10": 7.29, "optB88-vdW": 6.93, "RPBE": 8.42}, {"member": "RuAl(100)", "rev-vdW-DF2": 9.37, "r²SCAN+rVV10": 10.65, "optB88-vdW": 9.08, "RPBE": 10.39}, {"member": "TaSi₂(10-12)", "rev-vdW-DF2": 7.83, "r²SCAN+rVV10": 8.88, "optB88-vdW": 7.85, "RPBE": 9.47}, {"member": "tetragonal MoSi₂(112)", "note": "It moves an atom of the slab by 1.08 Å, so it doesn't simply lie on the face as that was cut.", "rev-vdW-DF2": 8.41, "r²SCAN+rVV10": 9.41, "optB88-vdW": 8.4, "RPBE": 10.09}, {"member": "tetragonal WSi₂(112)", "note": "It moves an atom of the slab by 1.09 Å, so it doesn't simply lie on the face as that was cut.", "rev-vdW-DF2": 8.39, "r²SCAN+rVV10": 9.34, "optB88-vdW": 8.4, "RPBE": 10.09}, {"member": "γ-TiAl(110)", "rev-vdW-DF2": 6.32, "r²SCAN+rVV10": 7.2, "optB88-vdW": 6.29, "RPBE": 8.03}, {"member": "δ-Ni₂Si(100)", "rev-vdW-DF2": 9.81, "r²SCAN+rVV10": 10.64, "optB88-vdW": 9.7, "RPBE": 11.07}, {"member": "η₂-CuAl(001)", "rev-vdW-DF2": 9.35, "r²SCAN+rVV10": 10.6, "optB88-vdW": 8.97, "RPBE": 10.55}, {"member": "θ-CuAl₂(001)", "note": "It moves distant atoms of the slab by up to 0.49 Å, so its energy may include a change of the face itself.", "rev-vdW-DF2": 8.69, "r²SCAN+rVV10": 9.53, "optB88-vdW": 8.45, "RPBE": 9.78}, {"member": "θ-CuAl₂(101)", "note": "It moves an atom of the slab by 0.76 Å, so it doesn't simply lie on the face as that was cut.", "rev-vdW-DF2": 9.72, "r²SCAN+rVV10": 10.58, "optB88-vdW": 9.54, "RPBE": 10.94}], "agreement": {"margin": 0.05, "all methods but RPBE": {"on_each_member's_sign": {"agree": 35, "disagree": 0}, "on_each_pair's_order": {"agree": 530, "disagree": 36, "too_close_to_tell": 29}}, "all methods": {"on_each_member's_sign": {"agree": 35, "disagree": 0}, "on_each_pair's_order": {"agree": 524, "disagree": 44, "too_close_to_tell": 27}}, "r²SCAN+rVV10 against rev-vdW-DF2": {"on_each_member's_sign": {"agree": 35, "disagree": 0}, "on_each_pair's_order": {"agree": 545, "disagree": 19, "too_close_to_tell": 31}, "mean_difference": 0.88, "mean_absolute_difference_as_percent_of_the_mean_size": 10.1, "mean_absolute_difference_in_changes_between_members_as_percent_of_their_mean_size": 14.4}, "optB88-vdW against rev-vdW-DF2": {"on_each_member's_sign": {"agree": 35, "disagree": 0}, "on_each_pair's_order": {"agree": 556, "disagree": 9, "too_close_to_tell": 30}, "mean_difference": -0.0117, "mean_absolute_difference_as_percent_of_the_mean_size": 1.5, "mean_absolute_difference_in_changes_between_members_as_percent_of_their_mean_size": 12.6}, "RPBE against rev-vdW-DF2": {"on_each_member's_sign": {"agree": 35, "disagree": 0}, "on_each_pair's_order": {"agree": 550, "disagree": 13, "too_close_to_tell": 32}, "mean_difference": 1.49, "mean_absolute_difference_as_percent_of_the_mean_size": 17.1, "mean_absolute_difference_in_changes_between_members_as_percent_of_their_mean_size": 17.4}}}]}